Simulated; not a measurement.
{"property": "core-level binding energies and their shifts (XPS)", "surface": "bare C54-TiSi₂(001)", "species": "SiH2(NEt2)2 (bis(diethylamino)silane), adsorbed whole. 2 of its N are each bonded to 1 Ti of the surface; its Si is bonded to 1 Si of the surface.", "structure_from": "r²SCAN+rVV10 in our DFT code relaxed it, after a search with a learned potential. It's the lowest structure found in which the adsorbate stays whole, and its reactions, which may lead lower, weren't searched for. In that functional it lies at -1.73 eV from the clean slab and the free adsorbate.", "series": ["Core levels after adsorption of the disubstituted silanes, SiH2X2, on bare C54-TiSi₂(001), changing the group X", "Core levels after adsorption of SiH2(NEt2)2 on bare silicides and aluminides, changing the compound"], "slab": "The slab was cut from the bulk crystal, with 4 atomic layers. The lowest 2 are held at the bulk's places. Here its cell has 32 Ti, 65 Si, 22 H, 8 C and 2 N in all, on 1.57 nm², which makes 0.64 of the added species per nm². This four-layer slab takes a slight (2×1) distortion, which is calculated and not a measured one. The clean face is metastable, as a rearranged form of a slab of 96 atoms lies about 1.1 eV lower in r²SCAN+rVV10.", "definition": "A binding energy is the energy that takes one electron out of that atom's core shell, with the other electrons relaxed and the nuclei held, as in the main line of an X-ray photoelectron spectrum (XPS). It counts from the Fermi level. For a shift from a gas, the clean face's work function is added. A shift is this line less the other, so that a positive one is a higher binding energy. Its initial-state part is the change in the depth of the shell's Kohn–Sham level without a hole, and its final-state part is the rest, which is negative where the hole is better screened. Satellites, multiplets and vibrations are left out.", "method": "Plane-wave PAW DFT in VASP 6.6.1, in r²SCAN, RPBE and PBEsol, all on that one structure, with a cutoff of 450 eV, real-space projectors, Gaussian smearing of 0.15 eV, a Γ-centred 3×3 mesh, and the Coulomb kernel cut off across the vacuum. The PAW files are Ti_sv, Si_GW, H, C and N_GW. Each energy is the difference of two self-consistent total energies, with and without the hole (ΔSCF). The hole is spherical and has no spin, and the rest of the core is frozen. The runs have no spin. The electron goes to the Fermi level. Our own classical correction, for a charge and its mirror image with the calculated dipole, takes out the repulsion of the hole's periodic images. Charges are Bader's, from critic2, and count the hole's own. They're only a rough guide to a shift, since a hole makes its atom's basin swell, and the border between two atoms of one element moves easily. So a species' gain of Bader electrons overstates what the hole draws from the slab, most of all where its atom is bonded to the surface. A bond here is a distance within about 0.4 Å of the sum of two covalent radii.", "scale": "The calculation gives only differences, so each functional is made to match one measured line of each element, which no shift depends on: Si 2p3/2 at 107.1 eV in SiH4 gas (our estimate from the 107.3 eV that Ozaki et al., 2016 give for Si 2p, which we take for the doublet's centre); N 1s at 405.52 eV in NH3 gas (as given by Jana and Herbert, 2023); C 1s at 290.84 eV in CH4 gas (as given by Wang and Chong, 2025); Ti 2p3/2 at 453.8 eV from the Fermi level in titanium (as given by the X-Ray Data Booklet).", "known_errors": "Our lab check was on faces of metals, clean and with atoms or small molecules. r²SCAN missed 19 measured shifts of the substrate's own top atoms by 0.07 eV on average, or 20% of their mean size (RPBE by 0.06 eV and PBEsol by 0.06 eV), and by 0.1 at most, and had the right sign in 15 of the 15 of 0.2 eV or more. It missed 34 binding energies by 0.20 eV on average, or 0.05% (RPBE by 0.26 eV and PBEsol by 0.27 eV), and by 0.7 at most. In a change of those from one species or surface to another it missed by 0.29 eV, or 23% of the changes' mean size. That met our own marks. It had no case like this one, with such a species on this sort of substrate, so these values' errors may be larger. The scale of Ti is set in a metallic crystal, and carries over to other materials less well. On such scales r²SCAN's binding energies of gases were off from measurements by -0.1 to +0.1 eV for Sn, -1.2 to -0.3 eV for Ti, -1.1 to -0.3 eV for Cr, +0.3 to +0.4 eV for Fe and +0.2 to +0.9 eV for Co (at most 0.3%), and no other element was tested. A distance between such a line and another element's has that error too, and shifts between like compounds should be surer. On the molecules by which we chose the PAW files, r²SCAN's shifts differed on average from those of all-electron PySCF, whose whole core relaxes, by 0.18 eV for Si (7%; 6 molecules; 0.11 eV in the final-state part alone), 0.04 eV for N (1%; 8 molecules; 0.02 eV in the final-state part alone), 0.05 eV for C (1%; 10 molecules; 0.03 eV in the final-state part alone) and 0.09 eV for Ti (3%; 3 molecules; 0.10 eV in the final-state part alone). In tests on Al, Cu or Ru, a line moved by 0.02 eV on average and 0.07 at most with the holes twice as far apart, at the same coverage (6 holes, in PBEsol); by 0.01 eV on average and 0.02 at most with a finer k-mesh (6 holes, in PBEsol); by 0.04 eV on average and 0.14 at most with a cutoff of 600 eV and exact projectors (6 holes, in r²SCAN). At the top of a tall species the holes' distance moved one by 0.11 eV. No thicker slab of a metal was tested. No shift of a surface species from a free molecule was checked against measurements, and such a one also has the error of the face's vacuum level. The lines are for this coverage, and include the field of the species in the other cells. In three PBEsol tests outside metals, a quarter of the coverage moved a line by 0.14 to 0.37 eV, or 14 to 27% of the species' change to the vacuum level. A line also depends on its structure: bonds 0.02 Å shorter moved one molecule's Hf 4f by 0.22 eV.", "doubts_on_the_structure": ["It counts as whole, but has 2 Si–N bonds stretched by over 18%, and so has gone part of the way to a reaction."], "substrate": {"about": "Its own lines are of a hole in a supercell of 108 atoms of the bulk crystal, at the slab's calculated lattice. The scales' crystals have lattices of their own, so even a pure metal's line can differ a little from the one that sets its scale.", "binding_energy_eV": {"Ti 2p3/2": {"r²SCAN": 453.35, "RPBE": 453.39, "PBEsol": 453.36}, "Si 2p3/2": {"r²SCAN": 98.97, "RPBE": 99.08, "PBEsol": 99.16}}, "clean_face's_work_function_eV": {"r²SCAN": 3.76, "RPBE": 3.66, "PBEsol": 3.84}, "work_function_with_the_species_in_r²SCAN_eV": 3.4}, "lines": [{"line": "Si 2p3/2", "atom": "Si1", "which_is": "Si in SiH2(NEt2)2, bonded to 2 H and 2 N, and to Si of the surface", "atoms_like_it_with_itself": 1, "bond_lengths_ang": {"H": [1.5, 1.52], "N": [2.04, 2.04], "surface Si": [2.4]}, "height_over_the_clean_face's_outermost_heavy_atom_ang": 2.2, "binding_energy_eV": {"r²SCAN": 100.09, "RPBE": 100.09, "PBEsol": 100.1}, "shifts": [{"from": "the substrate's own line", "eV": {"r²SCAN": 1.11, "RPBE": 1.02, "PBEsol": 0.94}, "initial-state_part_in_r²SCAN_eV": 0.48, "final-state_part_in_r²SCAN_eV": 0.63}, {"from": "free SiH2(NEt2)2's Si bonded to 2 H and 2 N", "eV": {"r²SCAN": -2.27, "RPBE": -2.27, "PBEsol": -2.12}, "initial-state_part_in_r²SCAN_eV": 0.58, "final-state_part_in_r²SCAN_eV": -2.85}], "in_r²SCAN": {"bader_charge_without_and_with_the_hole_e": [1.97, 1.0], "species'_gain_of_bader_electrons_with_the_hole": 1.01, "correction_for_the_hole's_images_already_included_eV": -0.01}}, {"line": "N 1s", "atom": "N2", "which_is": "N in SiH2(NEt2)2, bonded to 2 C and Si, and to Ti of the surface", "atoms_like_it_with_itself": 2, "bond_lengths_ang": {"C": [1.49, 1.49], "Si": [2.04], "surface Ti": [2.19]}, "height_over_the_clean_face's_outermost_heavy_atom_ang": 2.3, "binding_energy_eV": {"r²SCAN": 398.26, "RPBE": 398.26, "PBEsol": 398.41}, "shifts": [{"from": "free SiH2(NEt2)2's N bonded to 2 C and Si", "eV": {"r²SCAN": -1.51, "RPBE": -1.57, "PBEsol": -1.45}, "initial-state_part_in_r²SCAN_eV": 0.9, "final-state_part_in_r²SCAN_eV": -2.41}], "in_r²SCAN": {"bader_charge_without_and_with_the_hole_e": [-1.37, -1.25], "species'_gain_of_bader_electrons_with_the_hole": 0.66, "correction_for_the_hole's_images_already_included_eV": -0.03}}, {"line": "C 1s", "atom": "C3", "which_is": "C in SiH2(NEt2)2, bonded to 2 H, N and C", "atoms_like_it_with_itself": 4, "bond_lengths_ang": {"H": [1.09, 1.1], "N": [1.49], "C": [1.52]}, "height_over_the_clean_face's_outermost_heavy_atom_ang": 3.1, "binding_energy_eV": {"r²SCAN": 285.6, "RPBE": 285.56, "PBEsol": 285.57}, "shifts": [{"from": "free SiH2(NEt2)2's C bonded to 2 H, N and C", "eV": {"r²SCAN": -1.81, "RPBE": -1.86, "PBEsol": -1.77}, "initial-state_part_in_r²SCAN_eV": 0.24, "final-state_part_in_r²SCAN_eV": -2.05}], "in_r²SCAN": {"bader_charge_without_and_with_the_hole_e": [0.32, -0.76], "species'_gain_of_bader_electrons_with_the_hole": 0.56, "range_of_the_like_atoms'_initial-state_shifts_from_this_one_eV": [-0.03, 0.04], "correction_for_the_hole's_images_already_included_eV": -0.04}}, {"line": "C 1s", "atom": "C4", "which_is": "C in SiH2(NEt2)2, bonded to 3 H and C", "atoms_like_it_with_itself": 4, "bond_lengths_ang": {"H": [1.09, 1.09, 1.09], "C": [1.52]}, "height_over_the_clean_face's_outermost_heavy_atom_ang": 3.4, "binding_energy_eV": {"r²SCAN": 285.0, "RPBE": 284.99, "PBEsol": 284.95}, "shifts": [{"from": "free SiH2(NEt2)2's C bonded to 3 H and C", "eV": {"r²SCAN": -1.44, "RPBE": -1.51, "PBEsol": -1.43}, "initial-state_part_in_r²SCAN_eV": 0.37, "final-state_part_in_r²SCAN_eV": -1.81}], "in_r²SCAN": {"bader_charge_without_and_with_the_hole_e": [0.03, -1.1], "species'_gain_of_bader_electrons_with_the_hole": 0.49, "range_of_the_like_atoms'_initial-state_shifts_from_this_one_eV": [-0.03, 0.1], "correction_for_the_hole's_images_already_included_eV": -0.06}}, {"line": "Ti 2p3/2", "atom": "Ti5", "which_is": "surface Ti bonded to 8 Si, and to N of the species", "atoms_like_it_with_itself": 2, "bond_lengths_ang": {"Si": "2.63 to 2.87", "species N": [2.2]}, "height_over_the_clean_face's_outermost_heavy_atom_ang": 0.2, "binding_energy_eV": {"r²SCAN": 454.14, "RPBE": 454.11, "PBEsol": 454.08}, "shifts": [{"from": "the substrate's own line", "eV": {"r²SCAN": 0.79, "RPBE": 0.72, "PBEsol": 0.72}, "initial-state_part_in_r²SCAN_eV": 1.1, "final-state_part_in_r²SCAN_eV": -0.31}], "in_r²SCAN": {"bader_charge_without_and_with_the_hole_e": [1.39, 0.99], "correction_for_the_hole's_images_already_included_eV": 0.0}}, {"line": "Si 2p3/2", "atom": "Si6", "which_is": "surface Si bonded to Si and 4 Ti, and to Si of the species", "atoms_like_it_with_itself": 1, "bond_lengths_ang": {"Si": [2.55], "Ti": [2.67, 2.7, 2.81, 2.87], "species Si": [2.4]}, "height_over_the_clean_face's_outermost_heavy_atom_ang": 0.2, "binding_energy_eV": {"r²SCAN": 99.15, "RPBE": 99.25, "PBEsol": 99.35}, "shifts": [{"from": "the substrate's own line", "eV": {"r²SCAN": 0.18, "RPBE": 0.17, "PBEsol": 0.19}, "initial-state_part_in_r²SCAN_eV": 0.22, "final-state_part_in_r²SCAN_eV": -0.04}], "in_r²SCAN": {"bader_charge_without_and_with_the_hole_e": [-0.47, -1.21], "correction_for_the_hole's_images_already_included_eV": 0.0}}], "agreement_of_the_functionals": {"shifts_whose_sign_they_agree_on": 7, "shifts_whose_sign_they_disagree_on": 0, "their_mean_span": "0.10 eV, or 8% of the shifts' mean size"}, "clean_face's_top_atoms'_binding_energies_in_r²SCAN_eV": ["Si bonded to 2 Si and 4 Ti, 0.1 Å deep: 99.04", "Ti bonded to 8 Si, 0.1 Å deep: 453.74", "Ti bonded to 10 Si, 2.2 Å deep: 453.35", "Ti bonded to 10 Si, 2.1 Å deep: 453.68", "Si bonded to 2 Si and 5 Ti, 2.2 Å deep: 99.11"], "structure": {"about": "In Å, with z along the outward normal. The atoms with lines are numbered, and the rest of the species and the slab's nearest atoms follow.", "cell_ang": [[12.547, 0.0, 0.0], [-1.763, 12.492, 0.0], [0.0, 0.0, 22.0]], "atoms": ["Si1 0.00 0.00 0.00", "N2 1.97 0.52 0.11", "C3 -2.72 0.07 0.85", "C4 -4.12 -0.42 1.18", "Ti5 -2.17 -1.12 -2.06", "Si6 -0.40 1.14 -2.07", "H 0.51 -1.42 -0.12", "H -0.25 0.69 1.31", "C -1.42 -2.11 2.29", "C -1.78 -2.17 0.81", "N -1.85 -0.86 0.10", "H -0.48 -1.59 2.45", "H -2.18 -1.63 2.89", "H -1.30 -3.13 2.66", "H -1.04 -2.79 0.29", "H -2.74 -2.69 0.69", "H -2.21 0.35 1.78", "H -2.78 1.00 0.27", "H -4.10 -1.24 1.90", "H -4.65 -0.76 0.30", "H -4.69 0.40 1.63", "C 2.47 -0.71 2.29", "C 2.77 -0.53 0.80", "C 2.03 1.79 0.87", "C 3.42 2.32 1.20", "H 1.41 -0.89 2.47", "H 2.78 0.14 2.89", "H 3.02 -1.59 2.65", "H 3.84 -0.32 0.66", "H 2.58 -1.47 0.29", "H 1.48 2.54 0.30", "H 1.48 1.67 1.81", "H 3.96 1.67 1.88", "H 4.03 2.45 0.30", "H 3.32 3.30 1.69", "Ti 2.35 0.54 -2.06", "Si 0.58 -1.83 -2.33", "Si -2.92 1.39 -2.34", "Si 4.13 2.54 -2.31", "Si -0.76 2.30 -4.41", "Si 1.38 3.15 -2.26", "Si -4.88 -0.60 -2.32", "Si -1.68 -2.39 -4.36", "Ti -1.32 3.64 -2.31", "Si -3.96 -3.11 -2.28", "Ti 0.08 -0.29 -4.31", "Si -2.62 0.17 -4.40", "Si 3.13 -1.94 -2.33", "Si -1.26 -3.78 -2.26", "Si 5.06 0.05 -2.27", "Si 1.84 1.80 -4.37", "Ti -4.42 -1.86 -4.46"]}, "run_times": ["the ground state of a slab in VASP, in PBEsol and then RPBE and then r²SCAN (129 atoms): 3,310 s on 16 vCPUs (Intel Xeon).", "a core hole of a slab in VASP, in PBEsol and then RPBE and then r²SCAN, 6 runs (129 atoms): 2,066 to 6,953 s each on 16 vCPUs (AMD EPYC, Intel Xeon)."]}